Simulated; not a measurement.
{"formula": "HfTi2Sn", "space_group": "Cmcm", "property": "electric field gradients and quadrupole couplings", "method": {"name": "r²SCAN", "program": "dft", "known_error": "In our tests on 74 crystals, none a known magnet or with a U, 83 quadrupole couplings lay typically 10% from the measured ones, but small ones can be far off, and in four salts with nearly degenerate d orbitals Fe's Mössbauer splittings were mostly 1.6 to 3 times too large."}, "notes": ["The gradients are for atoms at rest. Vzz is the tensor's principal value of largest size. A coupling is the size of eQVzz/h, for the isotope's tabulated quadrupole moment Q (Stone, IAEA, INDC(NDS)-0833, 2021). A site's number counts its element's sites in the structure's order.", "Spin–orbit coupling is left out, which can move the gradients at and beside Hf and Sn. In our tests it moved some heavy elements' by next to nothing, and Bi's in Bi₂Se₃ by over half.", "The gradients are those of the magnetic state, whose order, uneven filling of the orbitals or slight distortion can give a site a gradient or an asymmetry that the structure's symmetry forbids. Where it makes a site's atoms differ, the largest is given. An NQR line leaves out the hyperfine field of that order, which would split it."], "caution": "Some of these results are doubtful; see the notes after them.", "values": {"sites": {"Hf": {"Vzz_1e21_V_per_m2": -9.22, "asymmetry": 0.03, "isotope": "177Hf", "quadrupole_coupling_size_MHz": 751, "highest_NQR_line_MHz": 161}, "Ti1": {"Vzz_1e21_V_per_m2": -1.62, "asymmetry": 0.02, "Vzz_axis": "along b", "isotope": "49Ti", "quadrupole_coupling_size_MHz": 9.65, "highest_NQR_line_MHz": 2.07}, "Ti2": {"Vzz_1e21_V_per_m2": -1.79, "asymmetry": 0.01, "Vzz_axis": "along b", "isotope": "49Ti", "quadrupole_coupling_size_MHz": 10.7, "highest_NQR_line_MHz": 2.3}, "Sn": {"Vzz_1e21_V_per_m2": -0.86, "asymmetry": 0.11}}}, "structure": {"cell": {"a": 3.967, "b": 19.963, "c": 3.99}, "sites": [["Hf", "4c", 0, 0.1971, 0.25], ["Ti", "4c", 0, 0.5513, 0.25], ["Ti", "4c", 0, 0.9484, 0.25], ["Sn", "4c", 0, 0.3428, 0.25]], "relaxed_in": "r²SCAN", "starting_structure": "a calculated one from the Alexandria database"}, "ground_state": {"method": "r²SCAN", "program": "dft", "energy_above_hull_meV_per_atom": 11, "magnetic_order": "antiferromagnetic", "kind_of_order_is_decided_in_this_method": false}, "notes_on_the_results": {"notes": ["At Hf and Sn, a coarser mesh of k-points may change the gradient by up to a quarter, or by 0.04 × 10²¹ V/m² where it is small.", "The remaining notes are on the crystal's structure and ground state.", "The magnetic order is undecided, since the lowest states are too close to rank with confidence. Only some starts reach its moments, and DFT often gives such a metal moments that the real one lacks, so this one's may not be real."]}, "run_times": {"this_property": ["r²SCAN single point with electric field gradients, 2 runs (16 atoms, spin-polarised): 54 s (280 k-points) and 2.2 min (576 k-points) on 16 vCPUs (AMD EPYC)."]}}